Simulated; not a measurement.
{"formula": "InN", "space_group": "Fm-3m", "property": "quasiparticle band gap", "method": {"name": "G₀W₀ from r²SCAN, without phonons or spin–orbit coupling, but for the values that name the coupling", "program": "dft", "known_error": "In our tests on 16 semiconductors with heavy atoms, none an oxide, G₀W₀ from r²SCAN missed the measured band gap by 0.2 eV on average without spin–orbit coupling, and by 0.13 with it."}, "notes": ["For the gap with spin–orbit coupling, each band edge is moved as the coupling moves it in r²SCAN.", "The DFT code gives the quasiparticle levels, and our own scripts extrapolate them in plane waves and k-points and interpolate them onto a denser mesh of k-points.", "Coordinates of k are in the reciprocal axes of the conventional cell.", "The remaining notes are on the crystal's structure and ground state.", "A real form can lie above another if it is made at high pressure or temperature. DFT can also misrank two forms, as r²SCAN puts rutile above anatase, and hcp Co above bcc."], "caution": "Some of these results are doubtful; see the notes after them.", "values": {"band_gap_eV": 0.87, "gap_type": "indirect", "valence_top_at": "near k = (0.4, 0.4, 0.02)", "conduction_bottom_at": "Γ", "least_direct_gap_eV": 1.63, "least_direct_gap_at": "Γ", "numerical_error_eV": 0.08, "quasiparticle_weight_at_valence_top": 0.76, "quasiparticle_weight_at_conduction_bottom": 0.81, "gap_between_the_same_states_in_r²SCAN_eV": 0.43, "gap_between_the_same_states_with_bare_exchange_eV": 6.4, "band_gap_with_spin_orbit_eV": 0.86, "least_direct_gap_with_spin_orbit_eV": 1.61}, "measured": ["Measured on InN (wurtzite, P63mc): band gap 0.7 eV (298 K, approximate).", "Measured on InN (P63mc): band gap 0.7 eV (photoluminescence).", "Measured on InN (P63mc): band gap 0.7 eV (approximate).", "Measured on InN (P63mc): band gap 0.7 eV (300 K, direct).", "Measured on InN (phase not stated): band gap 0.7 eV (298 K, low doping, approximate).", "Measured on InN (wurtzite, P63mc): band gap 0.69 eV (0 K)."], "structure": {"cell": {"a": 4.655}, "sites": [["In", "4a", 0, 0, 0], ["N", "4b", 0.5, 0.5, 0.5]], "relaxed_in": "r²SCAN", "starting_structure": "a calculated one from the Materials Project"}, "ground_state": {"method": "r²SCAN", "program": "dft", "energy_above_hull_meV_per_atom": 169, "band_gap_eV": 0.43, "magnetic_order": "none"}, "notes_on_the_results": {"notes": ["In r²SCAN the valence-band top is at L, where G₀W₀'s band is too near its own top to tell which is higher.", "On 1000 k-points, with the screening and the empty bands cut off at 100 eV, G₀W₀'s gap is an unconverged 0.67 eV. Extrapolating the mesh, from 512 and 1000 points, changes that by +0.01 eV. Extrapolating the basis, by runs with harder PAW files and cutoffs of up to 600 eV on a coarser mesh, changes it by +0.19 eV. The numerical error is about ±0.08 eV, mostly from carrying the basis's effect from the coarser mesh to the edge states.", "Spin–orbit coupling changes r²SCAN's gap by under 0.02 eV.", "The remaining notes are on the crystal's structure and ground state.", "The crystal lies 169 meV per atom above another structure of this formula, a measured one (COD 1010169) in space group P6_3mc."]}, "run_times": {"this_property": ["G₀W₀@r²SCAN quasiparticle energies with their ground state, 6 runs (2 atoms): from 4 s (16 k-points, 66 bands, 100 eV screening cutoff) to 15 s (10×10×10 k-mesh, 66 bands, 100 eV screening cutoff) on 4 vCPUs, summing to 48 s.", "r²SCAN single point with band energies (2 atoms, 10×10×10 k-mesh, bands at 44 k-points): 4 s on 4 vCPUs (AMD EPYC).", "r²SCAN+SOC single point with band energies (2 atoms, 8×8×8 k-mesh, with a search for the band edges over many further k-points): 5 s on 4 vCPUs (Intel Xeon).", "Together these used 3.8 vCPU-minutes."]}}